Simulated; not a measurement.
{"formula": "MgSc2Se4", "space_group": "Fd-3m", "property": "point defect", "of": {"defect": "Co on Mg's site"}, "method": {"name": "r²SCAN supercell at one k-point, searched from several starting structures in PBEsol, corrected for its size, and set against HSE06's band edges", "program": "VASP 6.6.1, with our DFT code for the band edges and the permittivity, and pydefect 0.10.1 for the correction", "known_error": "Twenty-nine levels of Ti to Cu, nearly all in tetrahedral semiconductors, were 0.2 eV from measured ones on average, but both in gaps of over 3.5 eV were 0.8 too high; formation energies were 0.5 eV off for Schottky and Frenkel pairs, nearly all in halides, and a like calculation of neutral oxygen vacancies was 0.8 eV off."}, "notes": ["Where Co has a partly filled d or f shell, its levels are less sure, since r²SCAN misplaces such a shell.", "The remaining notes are on the crystal's structure and ground state.", "The gap in r²SCAN is typically 20 to 30% too narrow, by our tests."], "caution": "Some of these results are doubtful; see the notes after them.", "values": {"host_band_gap_eV": 2.03, "stable_charges": [0, -1], "transition_levels": [{"charges": "0/-1", "above_valence_band_eV": 1.79, "below_conduction_band_eV": 0.25}], "formation_energy_with_fermi_level_at_valence_band_top_eV": {"+3": 1.18, "+2": 0.68, "+1": 0.38, "0": 0.22, "-1": 2.0}, "formation_energy_with_fermi_level_in_mid_gap_eV": 0.22, "growth_for_these_energies": {"favours_the_defect": "most", "chemical_potentials_from_elements_at_0_K_eV": {"Co": -0.06, "Mg": -2.43}, "in_equilibrium_with": ["solid Sc₂Se₃ from the Materials Project", "solid CoSe (structure by analogy)"]}, "unpaired_electrons": {"0": 3, "-1": 2}, "capture_of_a_carrier": {"charge_before": -1, "captures": "hole", "zero_phonon_line_eV": 1.79, "relaxation_energy_eV": 0.2, "mean_phonon_energy_meV": null, "huang_rhys_factor": null, "classical_barrier_to_nonradiative_capture_eV": null, "emission_peak_if_radiative_eV": 1.59, "emission_width_at_300_K_eV": 0.24}}, "structure": {"origin_choice": 2, "cell": {"a": 11.176}, "sites": [["Mg", "8a", 0.125, 0.125, 0.125], ["Sc", "16d", 0.5, 0.5, 0.5], ["Se", "32e", 0.2575, 0.2575, 0.2575]], "relaxed_in": "r²SCAN", "starting_structure": "a calculated one from the Materials Project"}, "ground_state": {"method": "r²SCAN", "program": "our DFT code", "energy_above_hull_meV_per_atom": 0, "magnetic_order": "none"}, "notes_on_the_results": {"notes": ["Charges from +3 to −1 were calculated, in a supercell of 56 atoms whose images lie 11.2 Å apart. There, at one mean-value k-point, away from Γ, VASP relaxed 24 defect structures with PBEsol, and then, with r²SCAN, the best at each charge that the defect held. A relaxation stops, often at its first step in the second functional, once it is predicted to gain under 4 meV more in the first or 8 meV in the second, and that gain is counted. One that runs out of steps may have up to 50 meV left. The size correction (after Kumagai and Oba) uses a static permittivity of 14.6.", "Aligned by the mean electrostatic potential, HSE06's valence-band top lies 0.25 eV below r²SCAN's, and its conduction-band bottom 0.24 eV above r²SCAN's, whose gap is 1.54 eV with the supercell's settings. Unless it is said below, a deep level stays put while those edges move, so its depth changes by that edge's shift.", "No positive state was found to be stable in the gap (though the crossing (+1/0) lies only 0.16 eV inside the valence band).", "At a charge of 0, with three unpaired electrons and 90% of the atoms' spin on one Co, it has 4 Se at 2.46 Å, where Mg had 4 Se at 2.57 Å. At a charge of −1, with two unpaired electrons and 96% of the atoms' spin on one Co, it has 4 Se at 2.46 to 2.48 Å, where Mg had 4 Se at 2.57 Å.", "At a charge of −1 the defect can capture a hole from the valence-band top, which frees 1.79 eV. The atoms then move, by 1.1 amu^½ Å in mass-weighted distance, and give 0.20 eV to phonons, so the emission peaks at 1.59 eV. Of that relaxation, 0.13 eV is the correction for the cell's size, mostly for the ions' polarisation beyond it. The motion and its forces are only those within the cell. They relax too little within the cell for the phonons' energy to be told from noise, but by a classical estimate the band is 0.24 eV wide at half its height at 300 K. As it came, that energy is 31 meV, for a Huang–Rhys factor of 6.5, which is only for information. The two states' parabolas cross 3.2 eV up, which is the classical barrier to capture without light. Any error in HSE06's gap passes into these energies. This isn't the light of a transition within Co's own d or f shells, which wasn't calculated. With so little relaxation the barrier can't be told from noise either. In our tests in GaN, this method's emission peaks were 0.15 to 0.9 eV too low.", "With the Fermi level less than 0.03 eV below the conduction-band bottom its energy is below zero, so it would form until it had pushed the Fermi level back.", "At a charge of +2 and +1, where it isn't stable, the last carriers may be the band's own, which only so small a cell holds near the defect. Only the nearest neighbours are listed, so longer bonds may be left out.", "The remaining notes are on the crystal's structure and ground state.", "Learned potentials relaxed some other structures of this formula and put them higher, and DFT didn't calculate them, so one may still be lower."]}, "run_times": {"this_property": ["Our DFT code, r²SCAN single point (14 atoms, 3×3×3 k-mesh): 5 s on 4 vCPUs (AMD EPYC 9R45).", "Our DFT code, HSE06 single point (14 atoms, 3×3×3 k-mesh): 29 s on 16 vCPUs (AMD EPYC).", "Our DFT code, r²SCAN single point with band energies (14 atoms, 4×4×4 k-mesh, bands at 4 k-points): 10 s on 4 vCPUs (AMD EPYC).", "Our DFT code, r²SCAN DFPT Γ-point phonons, permittivity and Born charges with their ground state (14 atoms, 4×4×4 k-mesh, further k-points of its own for the field's response): 1.8 min on 4 vCPUs (AMD EPYC 9R45).", "pydefect, finite-size charge corrections, 26 runs: 2 to 4 s each on 4 vCPUs, summing to 64 s.", "Its runs, timed or not, include those on the perfect crystal, and any on an element, but not those behind its hull of competing phases."]}}